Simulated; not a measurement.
{"material": "amorphous SiO₂/largely crystalline HfO₂ with an oxide layer of Nb, at 10.9×10¹⁴ cations/cm²", "family": "thinner and thicker dipole layers between amorphous silica and largely crystalline hafnia", "design": {"dopant": "Nb", "codopant": null, "share": 50, "cations": 12}, "added_cations_1e14_per_cm2": {"Nb": 10.88}, "method": "Learned potentials made this structure. NEP89 quenched the two films, and PET-MAD relaxed them, and then, with every mass set to 25 u, melted the middle of the stack at 5000 K, held it at 3200 K for 4.5 ps, cooled it to 1400 K in 9 ps and then to 100 K, and relaxed it. r²SCAN at 500 eV (PAW, Γ point, dipole correction) then relaxed it for up to 12 steps, towards 0.12 eV/Å. Atoms tagged 0 stayed where the potentials put them, and those tagged 2 moved as one body. The undoped stacks' and crystalline oxides' values were calculated beforehand in the DFT code, with the same PAW files. A threshold shift is the vacuum step of a blank, which is the same stack with a layer of HfO₂, less this stack's. The blank's layer has as many cations as this one. What HSE06 adds to the blank is taken from a blank with eight. No cell was tested for whether bonds still join the silica to the hafnia.", "check_against_measurements": "At this dose the method failed its check. With La, Al and Y, mean shifts from the blank were 0.37 V off, where predicting no shift gives 0.29, though the three came out in the measured order. From the stack with no layer, which wasn't the check's zero, they were 0.20 V off. The measured values were interpolated or scaled from other doses, and the other elements and quantities are unchecked at this one. No measured shift was compared for Nb.", "limits": "There is no silicon channel, gate metal or fixed charge, and the layer was put at the interface by hand. The potentials have no explicit long-range electrostatics. PET-MAD's energies favour large dipoles more than r²SCAN's do, so it probably exaggerates differences between layers. The slab's free faces can set its gap. The melt's height is fixed by an assumed volume for each oxide, which the added thickness mostly repeats.", "note": "This is one small glass. Its step scatters from glass to glass by 0.6 to 1.2 V, depending on the layer, so only the mean of many is a prediction. A state's shares are as the DFT code divides it among the atoms, and another division would give other shares.", "zero_of_the_shifts": "The blank only adds HfO₂ to HfO₂, which should shift nothing, yet its vacuum step lies 0.41 ± 0.05 V from that of the stack with no layer, for an unknown cause. So the zero of these shifts is unsure by about that much, and those from the blank were mostly more negative than the measured ones.", "threshold_shift_of_all_cells_V": {"mean": -0.447, "standard_error": 0.063, "cells": 127, "mean_from_the_stack_with_no_layer": -0.03}, "r2SCAN": {"vacuum_step_hafnia_less_silica_eV": -2.194, "slab_gap_eV": 2.417, "highest_filled_state_shares": {"Si": 0.04, "O": 0.95, "Hf": 0.0, "Nb": 0.01}, "lowest_empty_state_shares": {"Si": 0.0, "O": 0.31, "Hf": 0.03, "Nb": 0.65}, "threshold_shift_V": -0.034, "largest_force_left_eV_per_angstrom": 0.19, "dopants": {"Nb": {"effective_coordination_number": 4.83, "oxygen_bond_angstrom": 1.925, "share_of_its_oxygens_on_Si": 0.3, "share_of_its_oxygens_on_Hf": 0.38}}, "Si_O_Si_bridges": 41, "oxygens_on_one_Si": 15, "O_O_bonds": 0}, "structure_from_the_learned_potentials": {"cell_angstrom": [10.5, 10.5, 32.0], "elements": "Si O O O O O O Si O Si O O Si O Si Si O O O O O O O Si O Si Si Si O Si O O Si O Si O O O Si Si O O O O O O Si Si O O O O O O Si Si O O O O O Si Si O O O O Si O Si O Si O Hf Hf O Hf Hf Hf O O Hf Hf O O Hf Hf O Hf O O O O O O O Hf O Hf Hf O O O Hf O O O O O O Hf O O Hf O O O Hf O O O Hf O O O Hf O Hf O O O O O O O Hf Hf O Hf Hf O O O O Nb O O Nb O O O O O O O O O O O O O O Nb O O O Nb Nb O O Nb O O Nb Nb O O O O Nb O Nb Nb O O Nb", "tags": "000101010101000101100110101010011100000101101001111000110010110010111110122221212221221211212122211112212211221111111222222112211121212112212111111111111111111111111111111111111111111111", "positions_angstrom": [[4.192, 7.309, 6.571], [10.113, 2.678, 7.247], [5.676, 0.878, 5.449], [4.796, 5.816, 9.944], [7.445, 2.252, 6.955], [2.539, 4.388, 20.812], [2.158, 2.069, 6.726], [5.614, 7.856, 12.272], [2.629, 6.923, 6.344], [10.015, 5.242, 15.739], [1.363, 6.406, 8.672], [2.564, 6.534, 10.975], [7.486, 5.762, 8.906], [6.693, 7.176, 8.793], [5.198, 10.013, 6.268], [9.231, 0.254, 9.793], [8.448, 8.192, 6.705], [7.743, 5.24, 10.371], [1.802, 10.261, 12.876], [10.499, 6.681, 6.304], [5.989, 3.708, 5.581], [3.4, 4.181, 11.772], [9.265, 10.436, 11.375], [3.377, 1.341, 7.522], [1.783, 2.112, 11.278], [1.363, 6.176, 7.044], [6.394, 3.004, 13.227], [5.959, 2.256, 6.332], [4.852, 8.48, 13.611], [1.162, 3.162, 7.408], [6.44, 9.789, 7.29], [6.35, 4.294, 12.285], [1.168, 6.786, 10.263], [0.367, 0.687, 9.559], [8.837, 1.728, 7.552], [5.156, 6.067, 6.212], [8.263, 9.516, 9.108], [6.666, 4.734, 7.952], [5.213, 7.354, 9.409], [6.557, 8.728, 17.302], [4.788, 8.552, 5.665], [2.632, 2.353, 13.678], [4.656, 6.45, 12.462], [4.737, 2.256, 7.432], [7.783, 2.155, 13.324], [1.644, 3.34, 8.963], [6.424, 5.077, 6.358], [4.832, 9.229, 15.011], [6.617, 2.27, 17.199], [2.233, 1.665, 16.42], [9.998, 6.332, 16.972], [8.926, 6.031, 8.222], [8.643, 1.626, 9.16], [3.774, 10.405, 6.938], [7.449, 5.442, 11.941], [10.357, 5.312, 12.736], [4.245, 7.67, 8.169], [7.83, 5.786, 5.857], [5.131, 8.287, 10.71], [1.404, 4.589, 6.721], [6.02, 7.196, 20.801], [1.585, 1.81, 9.728], [8.938, 6.659, 6.712], [8.978, 0.225, 6.94], [5.466, 1.733, 12.817], [2.813, 1.052, 9.019], [0.815, 8.38, 10.43], [2.22, 3.239, 12.358], [0.892, 4.07, 12.733], [3.891, 5.68, 11.309], [5.436, 8.277, 16.198], [8.029, 9.513, 7.497], [2.385, 6.474, 17.381], [9.598, 1.564, 26.124], [4.35, 9.397, 25.023], [0.851, 7.958, 26.547], [6.099, 1.562, 26.125], [0.824, 3.124, 21.233], [9.598, 6.813, 26.123], [4.351, 9.667, 22.91], [2.6, 8.281, 24.731], [7.848, 9.4, 25.026], [2.599, 6.81, 26.12], [2.988, 3.981, 17.955], [0.846, 5.518, 26.49], [0.849, 4.147, 25.022], [9.449, 5.899, 22.39], [7.844, 5.52, 26.496], [2.558, 0.531, 22.446], [10.238, 8.298, 13.095], [7.85, 2.712, 26.55], [0.967, 9.668, 22.872], [6.099, 3.033, 24.735], [4.293, 1.712, 22.48], [7.85, 7.961, 26.551], [4.348, 7.958, 26.549], [7.848, 4.15, 25.024], [9.581, 9.093, 21.497], [7.692, 8.574, 21.048], [6.093, 0.636, 22.478], [7.785, 7.034, 22.64], [2.599, 3.03, 24.729], [4.347, 2.709, 26.549], [4.333, 8.428, 21.248], [7.844, 0.271, 26.499], [9.587, 0.311, 24.539], [6.145, 2.17, 20.968], [5.889, 9.815, 20.885], [0.851, 2.709, 26.548], [2.594, 0.306, 24.538], [2.581, 5.755, 22.383], [4.672, 4.638, 19.751], [0.746, 6.906, 22.229], [6.366, 1.196, 18.943], [9.687, 1.838, 21.008], [8.938, 6.872, 20.427], [2.485, 1.936, 20.857], [0.85, 9.397, 25.022], [9.598, 8.285, 24.735], [6.094, 0.31, 24.539], [0.846, 0.268, 26.492], [4.349, 4.148, 25.022], [2.596, 5.556, 24.537], [7.659, 9.691, 22.83], [4.277, 6.976, 22.649], [6.099, 6.81, 26.123], [6.093, 5.559, 24.537], [6.098, 5.795, 22.428], [7.897, 1.667, 22.676], [0.33, 7.753, 19.022], [4.349, 0.267, 26.494], [8.075, 2.329, 19.265], [6.1, 8.283, 24.735], [4.418, 4.425, 22.68], [9.587, 5.56, 24.538], [7.982, 3.121, 21.208], [9.636, 0.393, 22.501], [9.599, 3.034, 24.735], [2.599, 1.561, 26.122], [0.944, 8.547, 20.894], [4.349, 5.516, 26.493], [6.837, 4.853, 20.709], [8.114, 10.3, 19.671], [0.913, 4.408, 22.862], [1.364, 8.05, 17.402], [6.961, 7.558, 18.389], [8.542, 4.528, 15.728], [6.867, 3.873, 16.364], [0.532, 4.037, 16.202], [2.696, 9.6, 20.955], [7.843, 4.431, 22.913], [8.08, 5.061, 18.468], [4.494, 6.811, 18.762], [9.636, 4.44, 20.916], [5.883, 10.492, 14.912], [6.015, 3.591, 14.744], [3.347, 9.879, 15.222], [8.516, 10.262, 14.203], [6.612, 9.464, 12.232], [0.844, 5.127, 19.055], [0.102, 6.062, 11.291], [0.376, 10.321, 19.786], [4.157, 2.902, 20.809], [8.785, 4.974, 12.718], [2.436, 9.249, 17.991], [0.001, 5.841, 14.318], [9.602, 0.929, 19.107], [6.843, 0.366, 13.337], [0.332, 8.779, 15.937], [5.956, 10.034, 18.013], [1.536, 3.007, 17.401], [7.044, 6.965, 12.29], [9.524, 0.786, 17.213], [0.337, 9.418, 11.961], [6.235, 5.842, 19.083], [0.854, 1.69, 22.73], [4.489, 1.963, 19.254], [0.362, 0.717, 14.883], [0.546, 2.464, 18.936], [2.139, 0.724, 14.521], [5.829, 5.074, 17.298], [9.44, 10.025, 15.759], [3.048, 5.641, 19.024], [8.002, 9.083, 16.6], [2.684, 7.012, 20.598], [9.706, 5.937, 18.921]]}, "structure_after_r2SCAN": {"cell_angstrom": [10.5, 10.5, 32.0], "elements": "Si O O O O O O Si O Si O O Si O Si Si O O O O O O O Si O Si Si Si O Si O O Si O Si O O O Si Si O O O O O O Si Si O O O O O O Si Si O O O O O Si Si O O O O Si O Si O Si O Hf Hf O Hf Hf Hf O O Hf Hf O O Hf Hf O Hf O O O O O O O Hf O Hf Hf O O O Hf O O O O O O Hf O O Hf O O O Hf O O O Hf O O O Hf O Hf O O O O O O O Hf Hf O Hf Hf O O O O Nb O O Nb O O O O O O O O O O O O O O Nb O O O Nb Nb O O Nb O O Nb Nb O O O O Nb O Nb Nb O O Nb", "tags": "000101010101000101100110101010011100000101101001111000110010110010111110122221212221221211212122211112212211221111111222222112211121212112212111111111111111111111111111111111111111111111", "positions_angstrom": [[4.192, 7.309, 6.571], [10.113, 2.678, 7.247], [5.676, 0.878, 5.449], [4.801, 5.813, 9.905], [7.445, 2.252, 6.955], [3.116, 4.302, 20.64], [2.158, 2.069, 6.726], [5.715, 7.791, 12.247], [2.629, 6.923, 6.344], [10.402, 5.2, 15.636], [1.363, 6.406, 8.672], [2.598, 6.574, 10.979], [7.486, 5.762, 8.906], [6.693, 7.176, 8.793], [5.198, 10.013, 6.268], [9.224, 0.254, 9.787], [8.448, 8.192, 6.705], [7.785, 5.183, 10.341], [1.885, 10.288, 12.904], [10.499, 6.681, 6.304], [5.989, 3.708, 5.581], [3.419, 4.173, 11.666], [9.248, 10.463, 11.386], [3.377, 1.341, 7.522], [1.81, 2.058, 11.26], [1.363, 6.176, 7.044], [6.629, 2.913, 13.158], [5.959, 2.256, 6.332], [5.067, 8.381, 13.64], [1.162, 3.162, 7.408], [6.44, 9.789, 7.29], [6.421, 4.219, 12.256], [1.209, 6.82, 10.25], [0.364, 0.664, 9.578], [8.837, 1.728, 7.552], [5.156, 6.067, 6.212], [8.263, 9.516, 9.108], [6.666, 4.734, 7.952], [5.213, 7.354, 9.409], [7.08, 8.625, 17.086], [4.788, 8.552, 5.665], [2.798, 2.391, 13.586], [4.714, 6.405, 12.426], [4.737, 2.256, 7.432], [8.074, 2.186, 13.084], [1.644, 3.34, 8.963], [6.424, 5.077, 6.358], [5.234, 9.25, 14.948], [7.083, 2.341, 17.17], [2.816, 1.835, 16.259], [10.469, 6.263, 16.89], [8.926, 6.031, 8.222], [8.643, 1.626, 9.16], [3.774, 10.405, 6.938], [7.513, 5.37, 11.91], [10.432, 5.289, 12.664], [4.245, 7.67, 8.169], [7.83, 5.786, 5.857], [5.17, 8.273, 10.723], [1.404, 4.589, 6.721], [6.695, 7.105, 20.704], [1.58, 1.803, 9.71], [8.938, 6.659, 6.712], [8.978, 0.225, 6.94], [5.745, 1.585, 12.843], [2.813, 1.052, 9.019], [0.862, 8.424, 10.46], [2.275, 3.222, 12.284], [0.924, 4.018, 12.639], [3.912, 5.679, 11.269], [5.753, 8.302, 16.186], [8.029, 9.513, 7.497], [3.01, 6.568, 17.309], [10.181, 1.421, 25.938], [4.933, 9.254, 24.837], [1.434, 7.815, 26.361], [6.682, 1.419, 25.938], [1.419, 3.004, 21.095], [10.181, 6.67, 25.937], [4.932, 9.519, 22.703], [3.183, 8.138, 24.544], [8.431, 9.257, 24.84], [3.182, 6.667, 25.934], [3.591, 4.012, 17.814], [1.429, 5.375, 26.304], [1.432, 4.004, 24.835], [9.993, 5.819, 22.246], [8.427, 5.377, 26.31], [3.161, 0.375, 22.243], [10.322, 8.38, 13.118], [8.433, 2.569, 26.364], [1.586, 9.518, 22.705], [6.682, 2.89, 24.549], [4.866, 1.596, 22.301], [8.433, 7.819, 26.365], [4.931, 7.816, 26.363], [8.431, 4.007, 24.838], [10.145, 8.804, 21.505], [8.278, 8.489, 20.911], [6.65, 0.487, 22.286], [8.344, 6.887, 22.572], [3.182, 2.887, 24.543], [4.93, 2.566, 26.363], [4.893, 8.26, 20.918], [8.427, 0.128, 26.313], [10.17, 0.168, 24.353], [6.725, 2.1, 20.831], [6.39, 9.737, 20.633], [1.434, 2.566, 26.362], [3.178, 0.163, 24.352], [3.124, 5.641, 22.227], [5.242, 4.667, 19.619], [1.308, 6.766, 22.159], [6.941, 1.134, 18.839], [10.254, 1.864, 20.895], [9.426, 6.747, 20.291], [3.069, 1.844, 20.692], [1.433, 9.254, 24.836], [10.181, 8.142, 24.549], [6.677, 0.167, 24.353], [1.429, 0.125, 26.306], [4.932, 4.005, 24.836], [3.179, 5.413, 24.351], [8.173, 9.548, 22.664], [4.836, 6.83, 22.372], [6.682, 6.668, 25.937], [6.676, 5.416, 24.351], [6.665, 5.689, 22.274], [8.476, 1.509, 22.493], [0.792, 7.647, 18.926], [4.932, 0.125, 26.308], [8.711, 2.179, 19.076], [6.683, 8.14, 24.549], [5.008, 4.273, 22.51], [10.17, 5.417, 24.352], [8.557, 3.02, 21.079], [10.24, 0.26, 22.245], [10.182, 2.892, 24.549], [3.182, 1.418, 25.936], [1.501, 8.415, 20.805], [4.932, 5.374, 26.307], [7.409, 4.745, 20.575], [8.721, 10.272, 19.827], [1.502, 4.251, 22.696], [1.743, 7.972, 17.245], [7.47, 7.526, 18.246], [8.951, 4.45, 15.66], [7.244, 3.902, 16.273], [1.008, 4.049, 16.018], [3.279, 9.47, 20.733], [8.461, 4.285, 22.742], [8.582, 4.991, 18.343], [5.006, 6.983, 18.943], [10.233, 4.404, 20.693], [6.416, 10.363, 14.776], [6.362, 3.503, 14.705], [3.8, 10.021, 15.126], [9.009, 10.433, 14.092], [6.782, 9.366, 12.214], [1.428, 4.993, 18.812], [0.139, 6.077, 11.247], [0.88, 10.337, 20.079], [4.728, 2.838, 20.681], [8.86, 4.963, 12.705], [2.576, 9.365, 17.781], [0.21, 5.869, 14.198], [10.195, 0.814, 19.014], [7.282, 0.311, 13.155], [0.847, 8.526, 15.632], [6.785, 10.038, 17.783], [2.073, 3.11, 17.26], [7.117, 6.89, 12.253], [9.98, 0.119, 17.294], [0.409, 9.495, 11.965], [6.811, 5.824, 19.002], [1.448, 1.531, 22.553], [5.071, 1.944, 19.108], [0.792, 0.679, 15.146], [1.09, 2.291, 18.683], [2.48, 0.751, 14.485], [6.265, 5.185, 17.216], [9.912, 9.747, 15.53], [3.605, 5.646, 18.891], [8.439, 8.72, 16.176], [3.082, 6.898, 20.469], [10.24, 5.788, 18.85]]}, "run_times": ["melt and quench of 2 cells with the learned potential PET-MAD, 64 runs (186 atoms): 3,165 to 6,610 s each on 4 vCPUs (AMD EPYC, Intel Xeon).", "r²SCAN relaxation, 128 runs (186 atoms): 113 to 1,153 s each on 16 vCPUs (AMD EPYC, Intel Xeon).", "HSE06 single point, 4 runs (186 atoms): 591 to 1,228 s each on 16 vCPUs (AMD EPYC, Intel Xeon)."]}